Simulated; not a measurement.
{"formula": "SrCaGaGeN", "space_group": "P2_1/m", "property": "band gap", "method": {"name": "HSE06, without phonons or spin–orbit coupling, but for the values that name the coupling", "program": "dft"}, "notes": ["HSE06's band edges were sought on its k-mesh, at points where the ground state's bands lie at or near their edges, and where its own levels pointed to a narrower gap. So a place that symmetry doesn't fix is usually taken from those bands, and is only rough.", "Coordinates of k are in the reciprocal axes of the conventional cell."], "values": {"band_gap_eV": 0.49, "gap_type": "indirect", "valence_top_at": "Γ", "conduction_bottom_at": "near k = (0.39, 0.49, −0.38)", "least_direct_gap_eV": 1.24, "least_direct_gap_at": "near k = (0.05, 0, 0.02)", "band_gap_with_spin_orbit_eV": 0.49}, "structure": {"cell": {"a": 6.769, "b": 3.995, "c": 8.494, "beta": 108.36}, "sites": [["Sr", "2e", 0.1914, 0.25, 0.3765], ["Ca", "2e", 0.1876, 0.25, 0.9669], ["Ga", "2e", 0.5345, 0.25, 0.7734], ["Ge", "2e", 0.6795, 0.25, 0.2882], ["N", "2e", 0.8276, 0.25, 0.8421]], "relaxed_in": "r²SCAN", "starting_structure": "a calculated one from the Open Quantum Materials Database"}, "ground_state": {"method": "r²SCAN", "program": "dft", "energy_above_hull_meV_per_atom": 0, "band_gap_eV": 0.2, "magnetic_order": "none"}, "notes_on_the_results": {"notes": ["Spin–orbit coupling doesn't change the gap in r²SCAN on this structure, and so is taken not to change HSE06's."], "on_the_method": {"known_error": "In our tests on 27 semiconductors to which it gave under 1 eV, HSE06 missed the measured gap by 0.2 eV on average."}}, "run_times": {"this_property": ["HSE06 single point with band energies (10 atoms, 72 k-points, bands at 7 k-points): 28 s on 16 vCPUs (AMD EPYC).", "r²SCAN+SOC single point with band energies (10 atoms, 72 k-points, with a search for the band edges over many further k-points): 14 s on 16 vCPUs (AMD EPYC).", "Together these used 11 vCPU-minutes.", "Of these, the runs added for a study of the band edges with spin–orbit coupling (methods run: r²SCAN+SOC) used 3.7 vCPU-minutes.", "A calculation may also rest on runs that weren't added for it."]}}